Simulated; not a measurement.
{"formula": "Cs3AgCa2F9", "space_group": "C2/m", "property": "band gap", "method": {"name": "HSE06, without phonons or spin–orbit coupling", "program": "dft", "known_error": "We have no test on such magnets, and in our tests on 44 magnetic insulators of 3d metals HSE06 missed the measured gap by 0.7 eV on average."}, "notes": ["Coordinates of k are in the reciprocal axes of the conventional cell.", "The remaining notes are on the crystal's structure and ground state.", "r²SCAN can choose the wrong magnetic order, or give one to a crystal that really has none."], "caution": "The crystal's structure or ground state is in some doubt; see the notes after the results.", "values": {"band_gap_eV": 2.61, "gap_type": "direct", "valence_top_at": "zone-boundary point k = (1, 0, 0)", "conduction_bottom_at": "zone-boundary point k = (1, 0, 0)", "least_direct_gap_eV": 2.61, "sizes_of_the_largest_moments_within_atomic_spheres_μB": {"Ag": 0.64, "F": 0.1}}, "structure": {"cell": {"a": 10.914, "b": 6.42, "c": 7.801, "beta": 91.79}, "sites": [["Cs", "2a", 0, 0, 0], ["Cs", "4i", 0.3364, 0, 0.3385], ["Ag", "2c", 0, 0, 0.5], ["Ca", "4i", 0.331, 0, 0.8344], ["F", "2b", 0, 0.5, 0], ["F", "4e", 0.25, 0.25, 0], ["F", "4i", 0.155, 0, 0.6624], ["F", "8j", 0.0894, 0.2537, 0.3318]], "relaxed_in": "r²SCAN", "starting_structure": "a calculated one from the Alexandria database"}, "ground_state": {"method": "r²SCAN", "program": "dft", "energy_above_hull_meV_per_atom": 28, "band_gap_eV": 0.84, "magnetic_order": "ferromagnetic", "kind_of_order_is_decided_in_this_method": false}, "notes_on_the_results": {"notes": ["Both edges belong to the minority spin.", "The valence bands are as high at the zone-boundary point k = (0, 0, 0.5), to within 0.01 eV.", "The remaining notes are on the crystal's structure and ground state.", "The crystal's relaxation began in space group P-3m1 with 15 atoms in the primitive cell, and didn't keep that symmetry.", "The magnetic order is undecided, since the lowest states are too close to rank with confidence."]}, "run_times": {"this_property": ["HSE06 single point with band energies (15 atoms, 36 k-points, bands at 7 k-points, spin-polarised): 56 s on 16 vCPUs (Intel Xeon)."]}}